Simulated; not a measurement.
{"series": "TaH3(cyclo[CCHCHCHCH])(Cp)* → TaH3(Cp)* + cyclo[CCHCHCHCH]* (Cp is cyclopentadienyl, C5H5), on the clean faces of conductors", "what_changes": "the face", "about": "These values are gathered from the members' own records, and the series may have further members that aren't given here. A pair of members is compared in the methods that have both. The methods disagree on it if two put it in opposite orders, each by more than any stated margin, and it's otherwise too close to tell if one is within that margin. Signs are counted likewise. A percentage is null where the mean size is within the margin. Agreement between methods doesn't show that they're right.", "quantities": [{"quantity": "the reaction's energy, in eV", "methods_and_checks": ["Plane-wave PAW DFT. rev-vdW-DF2 made the structures and vibrations, from starts that learned potentials proposed, and r²SCAN+rVV10, optB88-vdW and RPBE are single points on those structures. optB88-vdW is close kin to rev-vdW-DF2, so their agreement shows little, and RPBE has no dispersion, so it binds large fragments too weakly. A star marks what is adsorbed. Each fragment is alone in its cell on a clean face, where a film that grows is crowded and rough. Energies are electronic, with no zero-point energy unless they say so. Against 9 binding energies of H, O and small molecules on Ru, Rh and Ir, derived from measurements, the mean absolute error was 0.33 eV (29% of the mean size) in rev-vdW-DF2, 0.49 (43%) in r²SCAN+rVV10, 0.33 (29%) in optB88-vdW and 0.29 (25%) in RPBE. In rev-vdW-DF2, all of them were too strong. RPBE's error is mostly that of NH₃ and two alkanes, which it binds too weakly or not at all. In rev-vdW-DF2, 7 differences between them of over 0.2 eV (0.61 on average) were 25% off, and 100% had the right sign. So rev-vdW-DF2 missed our pass mark (0.2 eV and 25%, with differences under 50% off and 85% right in sign). Trends between faces are barely tested. No measured case had a halogen, a precursor or a large ligand, or was on Mo or a compound. In all 26 whole reactions that were checked against tabulated enthalpies (of metal halides, carbonyls and RuO₄), all four methods put the way from the gaseous precursor to the film too far uphill, by a mean 1.6 to 1.9 eV a molecule (47% to 57% of the mean size). Their spread doesn't show this error, and how it's shared among the steps is unknown."], "members": [{"member": "TaSi₂(10-12)", "note": "TaH3(Cp)* moves an atom of the slab by 1.56 Å, so it doesn't simply lie on the face as that was cut.", "rev-vdW-DF2": -0.69, "r²SCAN+rVV10": -0.79, "optB88-vdW": -0.66, "RPBE": -0.78}, {"member": "ε-TaN(10-11)", "note": "TaH3(cyclo[CCHCHCHCH])(Cp)* has a ring that lies on the slab, and holds its Ta by only one carbon, so it's well on the way to splitting.", "rev-vdW-DF2": -0.27, "r²SCAN+rVV10": -0.27, "optB88-vdW": -0.33, "RPBE": -0.74}], "agreement": {"margin": 0.05, "all methods but RPBE": {"on_each_member's_sign": {"agree": 2, "disagree": 0}, "on_each_pair's_order": {"agree": 1, "disagree": 0}}, "all methods": {"on_each_member's_sign": {"agree": 2, "disagree": 0}, "on_each_pair's_order": {"agree": 0, "disagree": 0, "too_close_to_tell": 1}}, "r²SCAN+rVV10 against rev-vdW-DF2": {"on_each_member's_sign": {"agree": 2, "disagree": 0}, "on_each_pair's_order": {"agree": 1, "disagree": 0}, "mean_difference": -0.05, "mean_absolute_difference_as_percent_of_the_mean_size": 10.4, "mean_absolute_difference_in_changes_between_members_as_percent_of_their_mean_size": 23.8}, "optB88-vdW against rev-vdW-DF2": {"on_each_member's_sign": {"agree": 2, "disagree": 0}, "on_each_pair's_order": {"agree": 1, "disagree": 0}, "mean_difference": -0.015, "mean_absolute_difference_as_percent_of_the_mean_size": 9.4, "mean_absolute_difference_in_changes_between_members_as_percent_of_their_mean_size": 21.4}, "RPBE against rev-vdW-DF2": {"on_each_member's_sign": {"agree": 2, "disagree": 0}, "on_each_pair's_order": {"agree": 0, "disagree": 0, "too_close_to_tell": 1}, "mean_difference": -0.28, "mean_absolute_difference_as_percent_of_the_mean_size": 58.3, "mean_absolute_difference_in_changes_between_members_as_percent_of_their_mean_size": 90.5}}}, {"quantity": "the barrier, as the rise from the reactants to the highest of them, the top and the products, in eV", "methods_and_checks": ["Plane-wave PAW DFT. rev-vdW-DF2 made the structures and vibrations, from starts that learned potentials proposed, and r²SCAN+rVV10, optB88-vdW and RPBE are single points on those structures. optB88-vdW is close kin to rev-vdW-DF2, so their agreement shows little, and RPBE has no dispersion, so it binds large fragments too weakly. A star marks what is adsorbed. Each fragment is alone in its cell on a clean face, where a film that grows is crowded and rough. Energies are electronic, with no zero-point energy unless they say so. Against 15 barriers of small molecules on Ru, Rh, Ir and NiAl, derived from measurements (three are those of functionals that match molecular beams, one of them RPBE), the mean absolute error was 0.41 eV (46% of the mean size) in rev-vdW-DF2, 0.50 (55%) in r²SCAN+rVV10, 0.35 (39%) in optB88-vdW and 0.16 (18%) in RPBE. On average rev-vdW-DF2 put the 7 from the gas 0.56 eV (77%) too low, the 5 splittings on the surface 0.29 eV (31%) too low and the 3 recombinations 0.28 eV (22%) too high. In rev-vdW-DF2, 29 differences between them of over 0.2 eV (0.87 on average) were 58% off, and 86% had the right sign. So rev-vdW-DF2 missed our pass mark (0.2 eV and 25%, with differences under 50% off and 85% right in sign). RPBE met it. Trends between faces are barely tested. No measured case had a halogen, a precursor or a large ligand, or was on Mo or a silicide. In all 26 whole reactions that were checked against tabulated enthalpies (of metal halides, carbonyls and RuO₄), all four methods put the way from the gaseous precursor to the film too far uphill, by a mean 1.6 to 1.9 eV a molecule (47% to 57% of the mean size). Their spread doesn't show this error, and how it's shared among the steps is unknown."], "members": [{"member": "TaSi₂(10-12)", "note": "TaH3(Cp)* moves an atom of the slab by 1.56 Å, so it doesn't simply lie on the face as that was cut. ", "rev-vdW-DF2": 0.61, "r²SCAN+rVV10": 0.58, "optB88-vdW": 0.55, "RPBE": 0.52}, {"member": "ε-TaN(10-11)", "note": "TaH3(cyclo[CCHCHCHCH])(Cp)* has a ring that lies on the slab, and holds its Ta by only one carbon, so it's well on the way to splitting. On a rigid slab the saddle has no imaginary mode, so its lowest one is left out of the rates. ", "rev-vdW-DF2": 1.31, "r²SCAN+rVV10": 1.45, "optB88-vdW": 1.18, "RPBE": 0.8}], "agreement": {"margin": 0.05, "all methods but RPBE": {"on_each_member's_sign": {"agree": 2, "disagree": 0}, "on_each_pair's_order": {"agree": 1, "disagree": 0}}, "all methods": {"on_each_member's_sign": {"agree": 2, "disagree": 0}, "on_each_pair's_order": {"agree": 1, "disagree": 0}}, "r²SCAN+rVV10 against rev-vdW-DF2": {"on_each_member's_sign": {"agree": 2, "disagree": 0}, "on_each_pair's_order": {"agree": 1, "disagree": 0}, "mean_difference": 0.055, "mean_absolute_difference_as_percent_of_the_mean_size": 8.9, "mean_absolute_difference_in_changes_between_members_as_percent_of_their_mean_size": 24.3}, "optB88-vdW against rev-vdW-DF2": {"on_each_member's_sign": {"agree": 2, "disagree": 0}, "on_each_pair's_order": {"agree": 1, "disagree": 0}, "mean_difference": -0.095, "mean_absolute_difference_as_percent_of_the_mean_size": 9.9, "mean_absolute_difference_in_changes_between_members_as_percent_of_their_mean_size": 10.0}, "RPBE against rev-vdW-DF2": {"on_each_member's_sign": {"agree": 2, "disagree": 0}, "on_each_pair's_order": {"agree": 1, "disagree": 0}, "mean_difference": -0.3, "mean_absolute_difference_as_percent_of_the_mean_size": 31.2, "mean_absolute_difference_in_changes_between_members_as_percent_of_their_mean_size": 60.0}}}]}